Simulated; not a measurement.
{"formula": "Ac2FeRhO6", "space_group": "P2_1/c", "property": "magnetic ground state among collinear orders", "method": {"name": "r²SCAN+U (U = 2.5 eV on Fe)", "program": "dft", "known_error": "On oxides and halides with a U in our tests, it told rightly whether a magnet has a net moment or is an antiferromagnet in 158 of 184, missed measured ordered moments by 0.3 μB on average, and gave an order to 10 of 11 that really have none."}, "notes": ["The moments are spins alone, and a site's is that within a sphere whose radius is about 0.4 of its atom's shortest bond.", "A label such as O1 counts that element's sites, in the structure's order.", "The values with spin–orbit coupling rest on a further run, with no atom moved and the spins started along c. All the others leave it out.", "In our tests on oxides, the gap in r²SCAN with a U missed measured ones by 0.5 eV on average, and was about as often too wide as too narrow."], "caution": "Some of these results are doubtful; see the notes after them.", "structure": {"cell": {"a": 5.704, "b": 5.633, "c": 9.811, "beta": 125.5}, "sites": [["Fe", "2a", 0, 0, 0], ["Rh", "2d", 0.5, 0, 0.5], ["Ac", "4e", 0.247, 0.0174, 0.7504], ["O", "4e", 0.1938, 0.2311, 0.4673], ["O", "4e", 0.2346, 0.7272, 0.4673], ["O", "4e", 0.3078, 0.0047, 0.2472]], "relaxed_in": "r²SCAN+U (U = 2.5 eV on Fe)", "starting_structure": "a calculated one from the Alexandria database"}, "values": {"magnetic_order": "antiferromagnetic", "kind_of_order_is_decided_in_this_method": true, "net_moment_μB_per_formula_unit": 0.0, "site_moments_μB": {"Fe": [3.91, -3.91], "O1": [0.07, -0.07], "O2": [0.07, -0.07], "O3": [0.07, -0.07]}, "with_spin_orbit": {"sizes_of_spin_moments_μB": {"Fe": 3.91}}, "without_it_on_the_same_k_points": {"sizes_of_spin_moments_μB": {"Fe": 3.91}}, "list_of_orders": [{"order": "the ground state's order (spins opposed in none of the Fe–Fe pairs at 5.63 Å, half at 5.66 Å and all at 5.70 Å)", "energy_meV_per_magnetic_atom": -24}, {"order": "spins opposed in all of the Fe–Fe pairs at 5.63 Å, half at 5.66 Å and none at 5.70 Å", "energy_meV_per_magnetic_atom": -15.1}, {"order": "spins opposed in none of the Fe–Fe pairs at 5.63 Å, half at 5.66 Å and none at 5.70 Å", "energy_meV_per_magnetic_atom": -6.3}, {"order": "parallel spins", "energy_meV_per_magnetic_atom": 0}]}, "ground_state": {"method": "r²SCAN+U", "program": "dft", "energy_above_hull_meV_per_atom": 0}, "notes_on_the_results": {"notes": ["By their coarse meshes of k-points, the list's energies can be several meV off.", "Spins are parallel out to 5.63 Å, and opposed in half of the Fe–Fe pairs at 5.66 Å and in all at 5.70 Å. The spins form alternating (100) layers, 4.6 Å apart.", "This is the lowest state found from nine collinear starts. The list's distances and energies, per Fe, are from rougher runs with fewer k-points, on the structure relaxed from parallel spins. With the full k-points, and relaxed only where that promised a gain, this state lies 25 meV per Fe below parallel spins. Relaxing this order promised next to no gain, so its structure is the one to which the parallel start relaxed. The list leaves out further states, from −16.2 up."]}}